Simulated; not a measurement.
{"formula": "LaPrNd2O4Se3", "space_group": "Amm2", "property": "relaxed structure and formation energy", "method": {"name": "r²SCAN", "program": "our DFT code", "known_error": "On compounds of trivalent lanthanides with 4f in the core in our tests, it missed measured volumes by 1.5% and five formation enthalpies by 0.1 eV per atom on average. Its competing phases and elements may have used any of our builds. Put on one zero, their energies agreed within 0.13 meV per atom in nine of ten, but about one magnetic run in fifty ended in another state."}, "notes": ["A learned potential took the relaxation's first steps, and DFT finished it. No distortion of lower symmetry was looked for, except any that an order of spins or orbitals brings, so the crystal may be unstable against one.", "The hull is built from a list of measured and predicted phases of these elements, in the same method. Most of those were relaxed by a learned potential and then loosely by DFT, which in a few left the potential's cell as it was.", "A label such as O1 counts that element's sites, in the structure's order.", "Our list of phases has no other structure of this formula, so none was compared.", "Pr and Nd are calculated as trivalent, with their 4f electrons held in the core, so those moments and levels are left out. Their PAW files are pslibrary's, regenerated with an added f projector that was set by agreement with VASP.", "Holding 4f in the core leaves false steps in formation energy from one lanthanide to the next. In our tests against measurement, and relative to La₂O₃, the sesquioxides in plain r²SCAN are bound too weakly by 0.4 eV for each Pr, 0.25 for Nd and 0.1 for Sm, and too strongly by up to 0.1 for Tb to Er and 0.2 for Tm. Gd's and Lu's, with 4f in the valence, are 0.15 and 0.2 too weak on that scale. The steps are smaller in alloys. The energy above the hull mostly cancels these steps. A frozen 4f shell overstates the lanthanides' contraction. In our r²SCAN tests against measured cells, insulators' volumes were typically 2% too large with Pr or Nd and 1 to 2% too small with Dy to Tm, against 0.5% too large with Y, La or Lu. Pr's filled 4f level can really lie above the anions' bands, and narrow the gap greatly. Pr₂O₃'s measured optical gap is 3.9 eV (quoted by Boust et al., arXiv:2110.00400), while in our test HSE06 gave 5.3 with Pr's 4f shell frozen.", "The gap in r²SCAN is typically 20 to 30% too narrow, by our tests."], "structure": {"cell": {"a": 8.499, "b": 4.046, "c": 13.09}, "sites": [["La", "2a", 0, 0, 0], ["Pr", "2b", 0.5, 0, 0.0185], ["Nd", "4c", 0.2368, 0, 0.6843], ["O", "2a", 0, 0, 0.5882], ["O", "2b", 0.5, 0, 0.6175], ["O", "4c", 0.2444, 0, 0.0906], ["Se", "2a", 0, 0, 0.3081], ["Se", "4c", 0.3535, 0, 0.3561]], "relaxed_in": "r²SCAN", "before_relaxation": {"source": "a calculated one from the Open Quantum Materials Database", "space_group": "Amm2", "cell": {"a": 8.454, "b": 4.038, "c": 13.041}, "sites": [["La", "2a", 0, 0, 0], ["Pr", "2b", 0.5, 0, 0.017], ["Nd", "4c", 0.2378, 0, 0.6847], ["O", "2a", 0, 0, 0.5889], ["O", "2b", 0.5, 0, 0.6167], ["O", "4c", 0.2446, 0, 0.0902], ["Se", "2a", 0, 0, 0.3103], ["Se", "4c", 0.3498, 0, 0.356]]}}, "values": {"formation_energy_eV_per_atom": -3.041, "energy_above_hull_meV_per_atom": 0, "band_gap_eV": 1.72, "gap_is_direct": true, "least_direct_gap_eV": 1.72, "density_g_per_cm3": 6.41, "volume_Å3_per_atom": 20.46, "magnetic_order_without_4f_moments": "none", "dimensions_of_bonding": 3, "is_polar": true, "nearest_neighbours_Å": {"La–O": 2.33, "Nd–O": 2.37, "Pr–O": 2.37, "Se–Se": 2.49}, "neighbours": {"La": "4 O (2 at 2.33 and 2 at 2.39 Å) and 2 Se at 3.23 Å [5 more Se at 4.03 to 4.08 Å]", "Pr": "4 O (2 at 2.37 and 2 at 2.40 Å) and 4 Se at 3.19 Å", "Nd": "4 O (3 at 2.37 and 1 at 2.40 Å) and 4 Se (2 at 3.18 and 2 at 3.28 Å)", "O1": "2 La at 2.33 Å and 2 Nd at 2.37 Å", "O2": "2 Nd at 2.40 Å and 2 Pr at 2.40 Å", "O3": "2 Nd at 2.37 Å, 1 Pr at 2.37 Å and 1 La at 2.39 Å", "Se1": "2 Se at 3.07 Å, 2 La at 3.23 Å and 4 Nd at 3.28 Å", "Se2": "2 Se at 2.49 and 3.07 Å, 2 Nd at 3.18 Å and 2 Pr at 3.19 Å"}, "shortest_distances_of_other_pairs_Å": {"Pr–Nd": 3.72, "La–Nd": 3.74}, "lowest_mixture_of_other_formulas": [{"formula": "Nd4O4Se3", "space_group": "Amm2", "share_of_atoms": 0.5, "formation_energy_eV_per_atom": -3.022, "structure_is_from": "the Materials Project"}, {"formula": "La4O4Se3", "space_group": "Amm2", "share_of_atoms": 0.25, "formation_energy_eV_per_atom": -3.128, "structure_is_from": "the Materials Project"}, {"formula": "Pr4O4Se3", "space_group": "Amm2", "share_of_atoms": 0.25, "formation_energy_eV_per_atom": -2.986, "structure_is_from": "the Materials Project"}], "energy_above_that_mixture_meV_per_atom": -1}, "notes_on_the_results": {"notes": ["Through its 4 O and 2 Se, La shares edges with 2 La and 6 Nd, and corners with 2 Pr and 4 Nd. Through its 4 O and 4 Se, Pr shares faces with 2 Pr, edges with 6 Nd, and corners with 2 La and 4 Nd. Through its 4 O and 4 Se, Nd shares faces with 3 Nd, edges with 3 La and 3 Pr, and corners with 2 La, 2 Pr and 3 Nd.", "The formation energy is relative to double hcp La, double hcp Pr, double hcp Nd, O₂ molecules and trigonal Se.", "No moments survive from a start with parallel spins.", "The band gap is direct, at the zone-boundary point k = (0.5, 0, 0). Here k is in the reciprocal axes of the conventional cell."]}, "run_times": {"relaxation_and_ground_state": ["The learned potential PET-OMat, first guess at the structure, which DFT may not use (11 atoms): 12 s on 4 vCPUs (AMD EPYC).", "Our DFT code, r²SCAN single point, 2 runs (11 atoms): 26 s (162 k-points) and 29 s (48 k-points, spin-polarised) on 4 vCPUs (Intel Xeon).", "Our DFT code, r²SCAN relaxation (11 atoms, 48 k-points, 7 steps): 42 s on 4 vCPUs (Intel Xeon).", "Our DFT code, r²SCAN single point with band energies, 2 runs (11 atoms, 48 k-points): 36 s (bands at 13 k-points) and 38 s (bands at 72 k-points) on 4 vCPUs (Intel Xeon).", "Together these used 12 vCPU-minutes."]}}